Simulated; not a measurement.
{"material": "amorphous Sb₃₆Ga₂₂Te₄₂", "family": "selector and phase-change alloys", "design": {"base": "Te", "second": "Ga", "second_percent": 22, "third": "Sb", "third_percent": 36, "fourth": null, "fourth_percent": 0}, "nominal_atomic_percent": {"Ga": 22.0, "Sb": 36.0, "Te": 42.0}, "method": "A learned potential (a NEP) cooled 6 melts of about 100 atoms (starting temperature 1200 K) at 0.7 K/ps, under 0.3 GPa, and another, PET-MAD, annealed them. r²SCAN+rVV10 then relaxed each glass's atoms and volume at 0 K. The melts were cooled under a load, which was chosen to bring six trial glasses near their measured densities. So fast a quench leaves more disorder than a real glass has, and the composition may really crystallise or unmix. The cells were relaxed in r²SCAN+rVV10 at one k-point, without spin, first by VASP and then more tightly by our DFT code, which moved a cell's atoms by up to 0.39 Å. The density, the neighbours, the spectrum and HSE06's levels are our DFT code's, of the cells as it left them. The moduli, the formation energy and any dielectric constant are VASP's, of the cells as VASP had left them. A cell counts as relaxed if no force is over 0.15 eV/Å. A learned potential proposes how the ions follow a strain or a field, and directions in which it slides are pinned. That can leave one cell's modulus a fifth too high. The moduli are Voigt's averages, an upper bound. Neighbours are counted within 0.4 Å of the sum of their covalent radii but not across four-membered rings, and their means are over the atoms. The mean bond length averages each kind of bond's median. The formation energy is from the elements' crystals and molecules, whose runs had their own cutoff and k-meshes, with no correction. The electrons' responses are plain r²SCAN's. The spectrum is our DFT code's, of independent electrons on a 2×2×2 mesh, with the empty bands raised by HSE06's shift. Tauc's line is fitted where α is 100,000 to 400,000 per cm. The index is at 1550 nm, from that spectrum alone. The index leaves out the defects' absorption, below the Tauc gap or under 0.25 eV in r²SCAN. From that cut up to the foot of the range of Tauc's fit, or to 0.2 eV above the cut if that is higher, ε₂ is capped by a curve of Tauc's form, (1 − cut/E)², which is scaled to meet the spectrum there, so that ε₂ falls to zero with no step. That shape is a choice. The index's standard error holds the cut and the cap still. A nearly gapless cell's index can be a fifth from the others'. In plain r²SCAN the mean gap of the cells is 0.41 eV at Γ, but 0.23 eV on the spectrum's mesh, so a gap at Γ can overstate a cell's band gap.", "check_against_measurements": {"summary": "Against measurements on chalcogenide films and glasses, this method's mean error, and its root-mean-square error in a change, were: density 3% low and 4% (32 cases, and 1 with no value); Young's modulus 14% low and 20% (32 cases); index 7% high and 11% (18 cases); dielectric constant κ 4% high and 24% (8 cases, and 2 with no value); Tauc gap 22% low and 29% (27 cases). Over amorphous materials of all sorts, they were 1% high and 2% for 50 bond lengths, and 1% high and 13% for 53 coordination numbers. Between like materials the Tauc gap did no better than predicting no change. There were too few cases to judge dielectric constant κ. No formation energy or thermal conductivity was compared. The check didn't have the cap on the spectrum, or our DFT code's relaxation, spectra and levels, so the errors with those are untested.", "properties": {"density": {"bar": "met", "least_change_taken_as_resolved": "10%"}, "Young's modulus": {"bar": "missed, with an error in a change of 20%, against a bar of 13% and 44% for predicting no change", "least_change_taken_as_resolved": "22%"}, "refractive index": {"bar": "missed, with an error in a change of 11%, against a bar of 3.5% and 22% for predicting no change", "least_change_taken_as_resolved": "13%"}, "mean bond length": {"bar": "missed, with an error in a change of 2.7% among films, against a bar of 2% and 22% for predicting no change", "least_change_taken_as_resolved": "4%"}, "mean coordination number": {"bar": "missed, with an error in a change of 13% (15% among films), against a bar of 10% and 69% for predicting no change", "least_change_taken_as_resolved": "17%"}}, "failed": {"Tauc gap, between like materials": "an error in a change of 29%, against a bar of 9% and 24% for predicting no change"}}, "density_g_per_cm3": {"mean": 5.666, "standard_error": 0.032, "cells": 6}, "youngs_modulus_gpa": null, "refractive_index": null, "tauc_gap_ev": {"mean": 0.66, "standard_error": 0.051, "cells": 6}, "mean_coordination": {"mean": 3.103, "standard_error": 0.014, "cells": 6}, "mean_bond_length_angstrom": {"mean": 2.764, "standard_error": 0.004, "cells": 6}, "formation_energy_ev_per_atom": {"mean": -0.101, "standard_error": 0.001, "cells": 6}, "reuss_lower_bound_on_youngs_modulus_gpa": null, "neighbours": {"Ga": {"Ga": {"number": 0.091, "median_distance_angstrom": 2.455}, "Sb": {"number": 0.636, "median_distance_angstrom": 2.685}, "Te": {"number": 3.28, "median_distance_angstrom": 2.657}}, "Sb": {"Ga": {"number": 0.389, "median_distance_angstrom": 2.685}, "Sb": {"number": 1.787, "median_distance_angstrom": 2.899}, "Te": {"number": 0.986, "median_distance_angstrom": 2.896}}, "Te": {"Ga": {"number": 1.718, "median_distance_angstrom": 2.657}, "Sb": {"number": 0.845, "median_distance_angstrom": 2.896}}}, "spectrum": {"note": "Near and below the gap it includes the defect states that so fast a quench leaves. There one cell's transition can dominate, and so coarse a mesh can exaggerate it.", "photon_energy_ev": [0.2, 0.7, 1.2, 1.7, 2.2, 2.7, 3.2, 3.7], "epsilon_2": [0.0, 3.267, 7.668, 12.425, 15.95, 17.418, 16.937, 14.96]}, "each_cells_hse06_gap_between_levels_at_gamma_ev": [0.663, 0.52, 0.694, 0.502, 0.681, 0.619], "hse06_shift_of_the_spectrum_ev": 0.265, "each_cells_refractive_index": [4.161, null, 4.538, null, 4.202, 4.584], "notes_on_the_results": {"why_null": "Values of refractive_index and each_cells_refractive_index that aren't known to be sound are left out. Values of youngs_modulus_gpa and reuss_lower_bound_on_youngs_modulus_gpa that aren't known to be sound are left out.", "remarks": ["Cell 2 gave no response to a field. As VASP had left it, its gap in r²SCAN is under 0.25 eV on the spectrum's finer mesh, which is too narrow for a finite field, and its response is left out.", "Cell 3 gave no response to a field. As VASP had left it, its gap in r²SCAN is under 0.25 eV on the spectrum's finer mesh, which is too narrow for a finite field, and its response is left out.", "Cell 4 gave no response to a field. As VASP had left it, its gap in r²SCAN is under 0.25 eV on the spectrum's finer mesh, which is too narrow for a finite field, and its response is left out.", "HSE06's highest filled and lowest empty levels at Γ may be a defect's.", "HSE06's shift is how much further apart it puts the six levels on each side of the gap, on average, than r²SCAN does.", "Tauc's line is fitted to the cells' mean r²SCAN spectrum of independent electrons, raised by HSE06's shift, where α is 100,000 to 400,000 cm⁻¹.", "The cells that have a spectrum have a mean density of 5.666 g/cm³."]}, "run_times": ["melt and quench on a learned NEP in LAMMPS, and an anneal on PET-MAD-S 1.6, 6 runs (100 atoms): 1,023 to 1,091 s each on 4 vCPUs (AMD EPYC).", "r²SCAN+rVV10 relaxation in our DFT code, 6 runs (100 atoms): 53 to 238 s each on 8 vCPUs (AMD EPYC, Intel Xeon).", "r²SCAN optical spectrum and HSE06 levels in our DFT code, 6 runs (100 atoms): 119 to 221 s each on 16 vCPUs (AMD EPYC, Intel Xeon)."]}